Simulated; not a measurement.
{"title": "Diffusion of Ca through hexagonal NbN, by Nb vacancies", "series": ["Ca in conducting nitrides, on a metal's site", "Guests in hexagonal NbN, on the Nb site"], "method": "Plane-wave PAW DFT in our DFT code, in a neutral periodic cell of the ideal crystal, of fixed size, at 0 K, with no zero-point energy or spin–orbit coupling. The learned potential PET-OMat-S 1.0 proposed starting structures, and gives none of the values. r²SCAN relaxed them with quicker settings: a 2×2×2 k-mesh, a smearing of 0.2 eV, coarser grids, larger cores for a host's late metals, and plane waves that fade out around 390 eV. r²SCAN's energies are single points at those structures, on a 6×6×6 mesh (interpolated from a coarser one) with that cutoff at 510 eV and a search for lower electronic and magnetic states, and are extrapolated from a smearing of 0.1 eV to none. PBEsol, RPBE and optB86b-vdW gave single points on the coarse mesh, with spin only where r²SCAN has moments and with those structures stretched to each one's own lattice, and take r²SCAN's correction for the mesh.", "search": "The potential found 8 forms and tried 34 paths between them. r²SCAN then made 8 relaxations, screened the saddles that could matter by single points, and made 6 climbing-image elastic bands, from bent starts. No saddle's vibrations were calculated. The search allows one vacancy, within 5.2 Å of the guest, and at most one host atom on a wrong site, so it leaves out clusters of vacancies. This is diffusion through the perfect lattice, while in a real film grain boundaries are often much faster.", "definitions": "The migration barrier is the highest saddle of the lowest path found on which the guest can travel without end, over the defect's lowest form. The pair has to travel as a whole, so the vacancy must also get round the guest, or leave it and come back. A binding energy is positive where the two attract. The activation energies are the highest saddle over the lone guest on its site, with and without the cost of making the vacancy, and hold at low temperature while few guests are paired. But where a vacancy costs less than the binding energy, most guests on these sites are paired in equilibrium, so the one with equilibrium vacancies counts from the pair, and equals the migration barrier. Clusters aren't allowed for. A guest that prefers another sort of site has to pay that difference too. A removed host atom goes to a reservoir at either of two limits. Each is where the host meets that pure element (body-centred cubic Nb; N₂ gas) or, if that comes first, where the other element's vacancies cost nothing. Each method has its own limits, which are named as in r²SCAN. These are outer bounds, which ignore antisites, the host's other compounds and any that the guest would form. A relaxation volume is by how much the defect would swell the crystal at a fixed shape (which the bulk modulus also assumes), and directions are on the conventional cell's three axes.", "known_errors": "Against measurements, the main method's activation energies with equilibrium vacancies, taken at a pure element's chemical potential or midway between the two and not at these records' narrower limits, were 51% off on average (2.25 eV, and at worst 101% too high, for Mo in MoSi₂) for 10 cases in TiC, ZrC, NbC, NiAl, MoSi₂, TiSi₂, CoSi₂ and TiN, and 9 were too high. That misses our mark for the values. The other functionals erred alike. The cell's size and the search's limits explain a part. The rest, which wasn't tested, is probably that real samples are off stoichiometry, and diffuse by clusters of defects or along boundaries. So diffusion in a real film may be many decades faster. The barrier wasn't checked apart from the other terms. In tests, a final mesh 1.6 times as dense moved 9 barriers by 0.01 eV on average (0.4% of their size, and 0.03 eV at most), and 21 vacancies' formation energies by 0.03 eV on average (1.4% of their size, and 0.13 eV at most). Cells of twice the size moved 14 barriers by 0.09 eV on average (3.0% of their size, and 0.39 eV at most), and 12 vacancies' formation energies by 0.07 eV on average (2.3% of their size, and 0.29 eV at most). VASP in our DFT code's place moved 7 barriers by 0.01 eV on average (0.3% of their size, and 0.02 eV at most), and 4 vacancies' formation energies by 0.01 eV on average (0.3% of their size, and 0.02 eV at most). The search can miss a lower path or form. Of 53 routes that a test searched again, twice as hard and with other potentials, 4 ended with a saddle or a resting form over 0.1 eV lower, and 2 with one that much higher, by up to 23% of the barrier. Binding energies are less sure in proportion. The denser mesh moved 7 of them by 0.03 eV on average (9% of their size, and 0.06 eV at most), and the larger cells moved 10 by 0.04 eV (10%, and 0.14 eV at most).", "doubts": ["Some of these results are doubtful; see the notes after them."], "host": {"name": "hexagonal NbN", "structure": "WC type", "space_group": "P-6m2 (187)", "r²SCAN lattice constants, Å": [2.953, 2.953, 2.876], "r²SCAN bulk modulus, GPa": 332, "supercell": "128 sites, at least 11.5 Å from their images", "formation energy, eV per atom": {"r²SCAN": -1.33, "PBEsol": -1.33, "RPBE": -0.95, "optB86b-vdW": -1.34}, "r²SCAN mean Bader charges, e": {"Nb": 1.59, "N": -1.59}, "r²SCAN chemical potentials, in eV from the pure elements'": {"Nb-rich": {"Nb": 0.0, "N": -2.66}, "N-rich": {"Nb": -2.66, "N": 0.0}}}, "values": {"migration barrier, eV": {"r²SCAN": 3.13, "PBEsol": 3.12, "RPBE": 2.93, "optB86b-vdW": 3.07}, "vacancy's formation energy, eV": {"against pure Nb": {"r²SCAN": 3.69, "PBEsol": 3.69, "RPBE": 3.07, "optB86b-vdW": 3.71}, "Nb-rich": {"r²SCAN": 3.69, "PBEsol": 3.69, "RPBE": 3.07, "optB86b-vdW": 3.71}, "N-rich": {"r²SCAN": 1.03, "PBEsol": 1.03, "RPBE": 1.17, "optB86b-vdW": 1.04}}, "activation energy with equilibrium vacancies, eV": {"Nb-rich": {"r²SCAN": 6.04, "PBEsol": 6.12, "RPBE": 5.25, "optB86b-vdW": 6.07}, "N-rich": {"r²SCAN": 3.38, "PBEsol": 3.46, "RPBE": 3.34, "optB86b-vdW": 3.4}}, "binding energy of the lowest pair, eV": {"r²SCAN": 0.77, "PBEsol": 0.69, "RPBE": 0.76, "optB86b-vdW": 0.71}, "activation energy at a fixed concentration of vacancies, eV": {"r²SCAN": 2.35, "PBEsol": 2.43, "RPBE": 2.18, "optB86b-vdW": 2.36}, "r²SCAN binding energy of a pair 5.11 Å apart, partly with the quicker settings, eV": 0.11, "the path's highest hop that moves the guest": {"in which": "the guest moves 2.7 Å", "its top over the lowest pair, eV": {"r²SCAN": 1.03, "PBEsol": 1.09, "RPBE": 1.0, "optB86b-vdW": 1.07}}, "directions": "That barrier is for travel within the (0 0 1) plane or any equivalent. A vacancy that goes further than 5.2 Å from the guest wasn't tried, and might open more directions at that barrier.", "migration barrier in all three dimensions (an upper bound), eV": {"r²SCAN": 3.6, "PBEsol": 3.51, "RPBE": 3.32, "optB86b-vdW": 3.47}, "agreement": "r²SCAN, PBEsol, RPBE and optB86b-vdW put the migration barrier from 2.93 to 3.13 eV, a spread of 6% of r²SCAN's value."}, "rates": {"about": "Each is log₁₀ of a rate in s⁻¹, as ν exp(−E/kT) with that functional's energy. ν is 4.4 THz, the frequency in a sine-shaped well of the limiting hop's r²SCAN height, length and mass. That leaves out the entropy and the number of equivalent hops, which can add two or more decades, and an error of 0.1 eV is 0.75 decades at 400 °C.", "one pair's passages over the highest saddle": {"100 °C": {"r²SCAN": -29.6, "PBEsol": -29.6, "RPBE": -27.0, "optB86b-vdW": -28.8}, "400 °C": {"r²SCAN": -10.8, "PBEsol": -10.7, "RPBE": -9.3, "optB86b-vdW": -10.3}, "800 °C": {"r²SCAN": -2.0, "PBEsol": -2.0, "RPBE": -1.1, "optB86b-vdW": -1.8}}}, "the lowest form, in r²SCAN": {"form": "The guest is on a site of Nb, 0.13 Å from its centre. Empty site: Nb (2.8 Å from the guest).", "guest's nearest atoms' distances, Å": {"N": [2.27, 2.27, 2.33, 2.33, 2.4, 2.4], "Nb": [2.87, 2.87, 2.87, 2.94]}, "guest's Bader charge, e": 1.3, "guest's Bader volume, Å³": 10.1, "guest's moment, μB": 0.11, "relaxation volume, Å³": -0.6, "atoms around the guest (x y z from it, Å)": "N 1.33 -0.98 1.57; N 1.33 -0.98 -1.57; N -0.11 1.78 1.50; N -0.11 1.78 -1.50; N -1.65 -0.89 -1.50; N -1.65 -0.89 1.50; Nb 1.36 -2.52 0.00; Nb -0.12 -0.03 -2.87; Nb -0.12 -0.03 2.87; Nb 1.38 2.59 0.00; Nb -1.59 2.57 0.00; Nb -1.60 -2.58 0.00; Nb -3.09 -0.02 0.00"}, "the highest saddle, in r²SCAN": {"on a hop in which": "an atom of Nb moves 2.85 Å", "that atom's nearest atoms' distances, Å": {"N": [1.99, 1.99, 2.37, 2.37, 2.54, 2.54], "Nb": [2.48]}, "guest's nearest atoms' distances, Å": {"N": [2.28, 2.28, 2.33, 2.33, 2.4, 2.4], "Nb": [2.88, 2.88, 2.89, 2.94]}, "guest's Bader charge, e": 1.29, "guest's Bader volume, Å³": 10.1, "guest's moment, μB": 0.08, "relaxation volume, Å³": 1.8, "atoms around the guest (x y z from it, Å)": "N -0.18 1.64 -1.58; N -0.18 1.64 1.58; N 1.48 -1.01 -1.49; N 1.48 -1.01 1.49; N -1.60 -0.96 -1.50; N -1.60 -0.96 1.50; Nb -0.09 -0.10 -2.87; Nb -0.09 -0.10 2.87; Nb -1.52 2.46 0.00; Nb 2.93 -0.15 0.00; Nb -1.54 -2.61 0.00; Nb 1.42 -2.69 0.00; Nb -3.05 -0.07 0.00"}, "path": {"about": "Energies here are r²SCAN's with the quicker settings, over form A, which is the lowest with the final ones. These hops can be repeated without end, and each round advances the guest by 2.56 Å along [1 -1 0] on average.", "forms": {"A": {"energy, eV": 0.0, "form": "The guest is on a site of Nb, 0.13 Å from its centre. Empty site: Nb (2.8 Å from the guest)."}, "B": {"energy, eV": 0.68, "form": "The guest is on a site of Nb, 0.02 Å from its centre. Empty site: Nb (5.1 Å from the guest)."}}, "hops": [{"from": "A", "to": "B", "in which": "an atom of Nb moves 2.85 Å", "top, eV": 3.07}, {"from": "B", "to": "A", "in which": "an atom of Nb moves 2.85 Å", "top, eV": 3.07}, {"from": "A", "to": "A", "in which": "an atom of Nb moves 2.86 Å", "top, eV": 2.34}, {"from": "A", "to": "A", "in which": "the guest moves 2.7 Å", "top, eV": 1.01}]}, "notes_on_the_results": {"doubts": ["The final run for the lone guest fell 0.13 eV into another electronic or magnetic state, and the atoms weren't relaxed again."]}, "run_times": ["r²SCAN relaxation of the perfect supercell, in our DFT code (128 atoms): 78 s on 16 vCPUs (AMD EPYC).", "r²SCAN single points at the full cutoff, on the fine mesh with a search for lower electronic states, and on the coarse mesh, in our DFT code, 2 runs (127 to 128 atoms): 542 to 914 s each on 16 vCPUs (AMD EPYC).", "single points in PBEsol, RPBE, optB86b-vdW, in our DFT code, 2 runs (127 to 128 atoms): 111 to 141 s each on 8 vCPUs (AMD EPYC).", "relaxations of a reference crystal or molecule in each functional, in our DFT code, 8 runs (1 to 4 atoms): 7 to 19 s each on 8 vCPUs (AMD EPYC).", "a search for forms and paths with the learned potential PET-OMat-S 1.0, which only proposes structures (127 atoms): 312 s on 8 vCPUs (Intel Xeon).", "a stretch of the search for the lowest path, which is many r²SCAN relaxations and elastic bands, in our DFT code (127 atoms): 137 s on one H100.", "r²SCAN single points at the full cutoff, on the fine mesh with a search for lower electronic states, and on the coarse mesh, in our DFT code, 5 runs (127 to 128 atoms): 68 to 108 s each on one H100.", "single points in PBEsol, RPBE, optB86b-vdW, in our DFT code, 2 runs (127 to 128 atoms): 39 to 99 s each on one H100.", "a search for single sites' forms with the learned potential PET-OMat-S 1.0, which only proposes structures, 2 runs (127 to 128 atoms): 61 to 329 s each on 4 vCPUs (AMD EPYC).", "r²SCAN relaxations of one site, in our DFT code, 2 runs (127 to 128 atoms): 83 to 106 s each on 8 vCPUs (AMD EPYC, AMD EPYC 9755)."]}